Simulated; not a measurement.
{"formula": "Hf5Co4In", "space_group": "P4/mmm", "property": "electric field gradients and quadrupole couplings", "method": {"name": "r²SCAN", "program": "dft", "known_error": "In our tests on 74 crystals, none a known magnet or with a U, 83 quadrupole couplings lay typically 10% from the measured ones, but small ones can be far off, and in four salts with nearly degenerate d orbitals Fe's Mössbauer splittings were mostly 1.6 to 3 times too large."}, "notes": ["The gradients are for atoms at rest. Vzz is the tensor's principal value of largest size. A coupling is the size of eQVzz/h, for the isotope's tabulated quadrupole moment Q (Stone, IAEA, INDC(NDS)-0833, 2021). A site's number counts its element's sites in the structure's order.", "Spin–orbit coupling is left out, which can move the gradients at and beside Hf and In. In our tests it moved some heavy elements' by next to nothing, and Bi's in Bi₂Se₃ by over half.", "The gradients are those of the magnetic state, whose order, uneven filling of the orbitals or slight distortion can give a site a gradient or an asymmetry that the structure's symmetry forbids. Where it makes a site's atoms differ, the largest is given. An NQR line leaves out the hyperfine field of that order, which would split it.", "The remaining notes are on the crystal's structure and ground state.", "r²SCAN puts the magnetic metals Cr, Fe and Co too low in energy beside many of their compounds, so one that has been made can seem unstable, most of all where that element is among its competing phases.", "r²SCAN can give a metal moments that are too large, or that the real one lacks, and can choose the wrong order."], "caution": "Some of these results are doubtful; see the notes after them.", "values": {"sites": {"Hf1": {"Vzz_1e21_V_per_m2": -0.91, "asymmetry": 0.0, "isotope": "177Hf", "quadrupole_coupling_size_MHz": 73.8, "highest_NQR_line_MHz": 15.8}, "Hf2": {"Vzz_1e21_V_per_m2": -0.32, "asymmetry": 0.0, "isotope": "177Hf", "quadrupole_coupling_size_MHz": 25.7, "highest_NQR_line_MHz": 5.51}, "Hf3": {"Vzz_1e21_V_per_m2": 9.05, "asymmetry": 0.0, "isotope": "177Hf", "quadrupole_coupling_size_MHz": 737, "highest_NQR_line_MHz": 158}, "Co1": {"Vzz_1e21_V_per_m2": null}, "Co2": {"Vzz_1e21_V_per_m2": 0.21, "asymmetry": 0.0, "isotope": "59Co", "quadrupole_coupling_size_MHz": 2.13, "highest_NQR_line_MHz": 0.457}, "In": {"Vzz_1e21_V_per_m2": -7.8, "asymmetry": 0.0, "Vzz_axis": "along c", "isotope": "115In", "quadrupole_coupling_size_MHz": 146, "highest_NQR_line_MHz": 24.3}}}, "structure": {"cell": {"a": 3.153, "c": 17.166}, "sites": [["Hf", "1a", 0, 0, 0], ["Hf", "2g", 0, 0, 0.1848], ["Hf", "2g", 0, 0, 0.3706], ["Co", "2h", 0.5, 0.5, 0.0928], ["Co", "2h", 0.5, 0.5, 0.2768], ["In", "1d", 0.5, 0.5, 0.5]], "relaxed_in": "r²SCAN", "starting_structure": "a calculated one from the Alexandria database"}, "ground_state": {"method": "r²SCAN", "program": "dft", "energy_above_hull_meV_per_atom": 29, "magnetic_order": "antiferromagnetic", "kind_of_order_is_decided_in_this_method": false}, "notes_on_the_results": {"notes": ["In 10²¹ V/m², Vzz comes out as +0.05 (asymmetry 0.00) at Co1. That isn't given as a value, since it changes much with the k-points.", "By Löwdin's projections, In's p orbital along the axis of Vzz holds 0.95 electrons, and the two across it 0.77 each on average. These counts move charge from anions to cations, so they compare only between sites with like neighbours, and to about 0.03 electron. In our tests an imbalance of under 0.2 electron followed the gradient poorly.", "At Hf1, Hf2, Hf3 and Co2, a coarser mesh of k-points may change the gradient by up to a quarter, or by 0.04 × 10²¹ V/m² where it is small.", "The remaining notes are on the crystal's structure and ground state.", "The magnetic order is undecided, since the lowest states are too close to rank with confidence."]}, "run_times": {"this_property": ["r²SCAN single point with electric field gradients, 2 runs (20 atoms, spin-polarised): 48 s (242 k-points) and 2.2 min (578 k-points) on 16 vCPUs.", "r²SCAN single point (20 atoms, 242 k-points, spin-polarised): 91 s on 16 vCPUs (Intel Xeon).", "Together these used 72 vCPU-minutes."]}}